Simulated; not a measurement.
{"formula": "Sc2ZrNi3Al3", "space_group": "Amm2", "property": "relaxed structure and formation energy", "method": {"name": "r²SCAN", "program": "dft", "known_error": "On alloys and other crystals with few anions or none in our tests, it missed measured formation enthalpies by 0.05 eV per atom and volumes by 1.5% on average. Its competing phases and elements may have used any of our builds. Put on one zero, their energies agreed within 0.13 meV per atom in nine of ten, but about one magnetic run in fifty ended in another state."}, "notes": ["A learned potential took the relaxation's first steps, and DFT finished it. No distortion of lower symmetry was looked for, except any that an order of spins or orbitals brings, so the crystal may be unstable against one.", "The hull is built from a list of measured and predicted phases of these elements, in the same method. Most of those were relaxed by a learned potential and then loosely by DFT, which in a few left the potential's cell as it was.", "In our tests the cohesive energies of 22 transition metals missed by 0.4 eV per atom on average, and a compound carries its elements' errors in proportion.", "The states at the Fermi level are averaged over about 0.1 eV.", "A label such as Ni1 counts that element's sites, in the structure's order.", "Our list of phases has no other structure of this formula, so none was compared."], "structure": {"cell": {"a": 3.447, "b": 11.936, "c": 6.888}, "sites": [["Sc", "4d", 0, 0.2059, 0], ["Zr", "2a", 0, 0, 0.3796], ["Ni", "2a", 0, 0, 0.7913], ["Ni", "4e", 0.5, 0.1648, 0.2962], ["Al", "2b", 0.5, 0, 0.0402], ["Al", "4e", 0.5, 0.1254, 0.6699]], "relaxed_in": "r²SCAN", "before_relaxation": {"source": "a calculated one from the Open Quantum Materials Database", "space_group": "Amm2", "cell": {"a": 3.576, "b": 11.825, "c": 6.813}, "sites": [["Sc", "4d", 0, 0.2065, 0], ["Zr", "2a", 0, 0, 0.3798], ["Ni", "2a", 0, 0, 0.7932], ["Ni", "4e", 0.5, 0.1659, 0.2953], ["Al", "2b", 0.5, 0, 0.0412], ["Al", "4e", 0.5, 0.1244, 0.6707]]}}, "values": {"formation_energy_eV_per_atom": -0.657, "energy_above_hull_meV_per_atom": 3, "cohesive_energy_eV_per_atom": 4.93, "band_gap_eV": 0.0, "states_at_fermi_level_per_eV_per_atom": 0.62, "unenhanced_sommerfeld_coefficient_mJ_per_K2_per_mol_of_atoms": 1.45, "density_g_per_cm3": 5.14, "volume_Å3_per_atom": 15.74, "magnetic_order": "none", "dimensions_of_bonding": 3, "is_polar": true, "nearest_neighbours_Å": {"Ni–Al": 2.43, "Zr–Ni": 2.68, "Sc–Ni": 2.71}, "neighbours": {"Sc": "5 Ni (2 at 2.71, 2 at 2.72 and 1 at 2.85 Å), 6 Al (2 at 2.90 and 4 at 3.01 Å), 4 Sc (2 at 3.45 and 2 at 3.60 Å) and 2 Zr at 3.59 and 3.61 Å", "Zr": "5 Ni (4 at 2.68 and 1 at 2.84 Å), 6 Al (2 at 2.90 and 4 at 3.03 Å), 2 Zr at 3.45 Å and 4 Sc (2 at 3.59 and 2 at 3.61 Å)", "Ni1": "6 Al at 2.43 Å, 1 Zr at 2.84 Å and 2 Sc at 2.85 Å", "Ni2": "3 Al (1 at 2.62, 1 at 2.64 and 1 at 2.65 Å), 2 Zr at 2.68 Å and 4 Sc (2 at 2.71 and 2 at 2.72 Å)", "Al1": "4 Ni (2 at 2.43 and 2 at 2.64 Å), 2 Zr at 2.90 Å, 2 Al at 2.96 Å and 4 Sc at 3.01 Å", "Al2": "4 Ni (2 at 2.43, 1 at 2.62 and 1 at 2.65 Å), 4 Sc (2 at 2.90 and 2 at 3.01 Å), 2 Al at 2.96 and 2.99 Å and 2 Zr at 3.03 Å"}, "shortest_distances_of_other_pairs_Å": {"Ni–Ni": 3.45}, "lowest_mixture_of_other_formulas": [{"formula": "ScNiAl", "space_group": "Pnma", "share_of_atoms": 0.5, "formation_energy_eV_per_atom": -0.648, "structure_is_from": "our own calculations"}, {"formula": "ScZr2Ni3Al3", "space_group": "Amm2", "share_of_atoms": 0.5, "formation_energy_eV_per_atom": -0.672, "structure_is_from": "OQMD"}], "energy_above_that_mixture_meV_per_atom": 3}, "notes_on_the_results": {"notes": ["The formation energy is relative to hcp Sc (ferromagnetic in r²SCAN, unlike the real metal; the moments lower that metal by about 40 meV per Sc atom), ω-Zr (lower in r²SCAN than its usual form), ferromagnetic fcc Ni and fcc Al.", "No lower state came from starting with parallel or opposed spins."]}, "run_times": {"relaxation_and_ground_state": ["The learned potential PET-OMat, first guess at the structure, which DFT may not use (9 atoms): 8 s on 4 vCPUs (AMD EPYC).", "r²SCAN single point, 8 runs (9 atoms): from 13 s (224 k-points, light settings) to 30 s (224 k-points, spin-polarised, light settings) on 4 vCPUs (AMD EPYC), summing to 2.8 min.", "r²SCAN single point, 4 runs (18 atoms, spin-polarised, light settings): from 15 s (5×5×5 k-mesh) to 19 s (112 k-points) on 16 vCPUs (AMD EPYC), summing to 67 s.", "r²SCAN relaxation, 2 runs (9 atoms): 14 s (256 k-points, 7 steps) and 15 s (600 k-points, 4 steps) on 16 vCPUs (AMD EPYC).", "r²SCAN single point with band energies (9 atoms, 360 k-points, bands at 265 k-points): 16 s on 16 vCPUs (AMD EPYC).", "Together these used 42 vCPU-minutes."]}}